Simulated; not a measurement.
{"formula": "TlCdVF6", "space_group": "Imma", "property": "effective masses", "method": {"name": "r²SCAN+U without spin–orbit coupling or phonons, as the bare bands' conductivity masses, averaged over each edge's carriers at 300 K", "program": "The DFT code and BoltzTraP2 26.3.1"}, "notes": ["A carrier's mass is the harmonic mean over directions.", "The distance to the next band is the least at one k-point, among the states within 0.1 eV of the edge.", "The moments are held in their order, which a real crystal may have lost at 300 K. Another order, even of nearly the same energy, can halve or double a heavy mass.", "Values are capped at 50 mₑ. A heavier mass is only rough, and the interpolation's noise can make it far too light.", "These masses can depend strongly on the U, and with the same U two codes differed by a quarter in one of our tests. Real carriers in such a crystal may hop as small polarons, which are left out.", "The remaining notes are on the crystal's structure and ground state.", "In our tests on five chlorides and bromides, the gap in r²SCAN with a U was up to 1.5 eV too narrow. We have tested no fluoride, whose gap may be several eV too narrow.", "r²SCAN+U can choose the wrong magnetic order, or give one to a crystal that really has none."], "caution": "Some of these results are doubtful; see the notes after them.", "values": {"electron_mass_mₑ": "over 50", "electron_masses_by_direction_mₑ": {"along a": "over 50", "along b": "over 50", "along c": "over 50"}, "electron_density_of_states_mass_mₑ": 35, "effective_density_of_conduction_states_at_300_K_per_cm3": 5.2e+21, "distance_to_the_next_conduction_band_of_its_spin_eV": 0.0, "hole_mass_mₑ": 8.6, "hole_masses_by_direction_mₑ": {"along b": 2.9, "along a": "over 50", "along c": "over 50"}, "hole_density_of_states_mass_mₑ": 10, "effective_density_of_valence_states_at_300_K_per_cm3": 8.1e+20, "distance_to_the_next_valence_band_of_its_spin_eV": 0.11}, "structure": {"cell": {"a": 7.371, "b": 7.426, "c": 10.153}, "sites": [["Tl", "4e", 0, 0.25, 0.6479], ["Cd", "4c", 0.25, 0.25, 0.25], ["V", "4a", 0, 0, 0], ["F", "4e", 0, 0.25, 0.3594], ["F", "4e", 0, 0.25, 1.0655], ["F", "16j", 0.1833, -0.0255, 0.1314]], "relaxed_in": "r²SCAN+U (U = 1 eV on V)", "starting_structure": "a calculated one from the Alexandria database"}, "ground_state": {"method": "r²SCAN+U", "program": "dft", "energy_above_hull_meV_per_atom": 32, "magnetic_order": "antiferromagnetic", "kind_of_order_is_decided_in_this_method": false}, "notes_on_the_results": {"notes": ["Electrons: 160 mₑ along a, 420 along b and 1100 along c, with a harmonic mean of 320. Their density-of-states mass, with all bands and valleys, is 34.9 mₑ. Two bands of one spin meet at the edge, to within 5 meV.", "Holes: 2.93 mₑ along b, 180 along a and 4000 along c, with a harmonic mean of 8.63. Their density-of-states mass, with all bands and valleys, is 10.1 mₑ. At the edge's own wavevector, the next band of its spin lies 0.24 eV lower. Among the states within 0.1 eV of the edge, that vertical distance falls to about 0.11 eV.", "The gap of these bands, 1.92 eV, is well under HSE06's, 3.65, but HSE06 can overstate the gaps of such compounds, so either may be the nearer.", "The magnetic cell is twice as large as the crystal's primitive cell. That folds the bands, so the next band can be the same one, brought from another wavevector.", "A check of the slopes at some points suggests that the interpolation makes the electrons about 10% too heavy.", "The remaining notes are on the crystal's structure and ground state.", "The crystal's relaxation moved far from the starting structure.", "The magnetic order is undecided, since the lowest states are too close to rank with confidence.", "The gap depends on the order: in r²SCAN+U and on the same k-points, another state, with a net moment of 2.0 μB per formula unit, has a gap that is 0.07 eV narrower."], "on_the_method": {"known_error": "We have no test on magnets or on bands as narrow as its electrons' and holes', whose masses depend strongly on the functional and the U, and whose real carriers often hop as small polarons."}}, "run_times": {"this_property": ["r²SCAN+U single point with band energies, 6 runs (36 atoms, 64 k-points, spin-polarised): from 30 s (bands at 2 k-points) to 6.4 min (bands at 320 k-points) on 16 vCPUs (Intel Xeon), summing to 15 min.", "BoltzTraP2, band interpolation and Boltzmann transport (36 atoms, 12 bands, 247 irreducible k-points): 3 s on 4 vCPUs (AMD EPYC).", "Together these used 4.0 vCPU-hours."]}}